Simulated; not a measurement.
{"formula": "MgSc5Se8", "space_group": "F-43m", "property": "Bader charges", "method": {"name": "r²SCAN+rVV10, with Bader's analysis of the density", "program": "our DFT code", "known_error": "In our tests on over 100 crystals, our DFT code's and VASP's mean charges of an element differed by 0.01 e in the median, and by about 0.3 e at most, in perchlorates, where our DFT code's match a calculation with all the electrons."}, "notes": ["Sites are numbered by element in the order of the structure's list, and are given only where an element's atoms differ by 0.05 e or more.", "A Bader charge is not an oxidation state: in a salt it's usually smaller, and in an alloy it also counts how the atoms share the space.", "Our own script averages the atoms' charges, and gives any maximum of the density on a bond between two like atoms of a non-metal or metalloid to those atoms.", "Electrons between the atoms, as in an electride, count as an atom's unless the density has a maximum there."], "structure": {"cell": {"a": 11.162}, "sites": [["Mg", "4a", 0, 0, 0], ["Sc", "4c", 0.25, 0.25, 0.25], ["Sc", "16e", 0.6275, 0.6275, 0.6275], ["Se", "16e", 0.3826, 0.3826, 0.3826], ["Se", "16e", 0.8683, 0.8683, 0.8683]], "relaxed_in": "r²SCAN+rVV10", "starting_structure": "a calculated one from the Alexandria database"}, "values": {"mean_charges_e": {"Mg": 1.65, "Sc": 1.78, "Se": -1.32}, "charges_of_unlike_sites_e": {"Se1": -1.28, "Se2": -1.36}, "mean_basin_volumes_Å3": {"Mg": 6.9, "Sc": 11.4, "Se": 35.5}}, "ground_state": {"method": "r²SCAN+rVV10", "program": "our DFT code", "energy_above_hull_meV_per_atom": 78, "magnetic_order": "none"}, "notes_on_the_results": {"notes": ["The remaining notes are on the crystal's structure and ground state.", "The ground state's Fermi level lies about 0.4 eV above a gap of about 1.9 eV, with 1 electron between them for every 14 atoms."]}, "run_times": {"this_property": ["Our DFT code, r²SCAN+rVV10 single point with Bader charges (14 atoms, 7×7×7 k-mesh): 66 s on 4 vCPUs (Intel Xeon)."]}}